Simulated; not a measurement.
{"formula": "SrRh6GeSb3", "space_group": "P-6m2", "property": "Mössbauer parameters", "of": {"nucleus": "121Sb"}, "method": {"name": "r²SCAN", "program": "dft", "known_error": "In our tests its isomer shifts missed 16 measured ones by 0.5 mm/s on average, and its quadrupole couplings missed 83 measured ones of various elements, three of them Sb's, by 10% in the median."}, "notes": ["The parameters are for atoms at rest. Velocities are for the γ ray of 37.13 keV. The coupling is eQVzz, for the ground level's tabulated quadrupole moment Q of −543 mb (Stone, IAEA, INDC(NDS)-0833, 2021).", "The isomer shift is against InSb, from the density at the nucleus by a straight line that is fitted to the measured shifts of 16 sites. In our tests that line put InSb itself at +0.47 mm/s, and not at zero. How well it ranks similar crystals hasn't been tested.", "Spin–orbit coupling is left out, which can move the gradients at and beside Sb. In our tests it moved some heavy elements' by next to nothing, and Bi's in Bi₂Se₃ by over half."], "structure": {"cell": {"a": 7.509, "c": 3.982}, "sites": [["Sr", "1a", 0, 0, 0], ["Rh", "3j", 0.5294, 0.4706, 0], ["Rh", "3k", 0.2088, 0.7912, 0.5], ["Ge", "1c", "1/3", "2/3", 0], ["Sb", "3k", 0.8085, 0.1915, 0.5]], "relaxed_in": "r²SCAN", "starting_structure": "a calculated one from the Open Quantum Materials Database"}, "values": {"sites": {"Sb": {"isomer_shift_mm_per_s": 1.68, "quadrupole_coupling_mm_per_s": -5.01, "Vzz_1e21_V_per_m2": 11.4, "asymmetry": 0.74, "Vzz_axis": "at right angles to c"}}}, "ground_state": {"method": "r²SCAN", "program": "dft", "energy_above_hull_meV_per_atom": 1, "magnetic_order": "none"}, "notes_on_the_results": {"notes": ["By Löwdin's projections, Sb's valence shell holds 1.47 s and 3.28 p electrons, of which the p orbital along the axis of Vzz holds 1.03 electrons, and the two across it 1.13 each on average. These counts move charge from anions to cations, so they compare only between sites with like neighbours, and to about 0.03 electron. In our tests an imbalance of under 0.2 electron followed the gradient poorly. In a few test crystals an s electron was worth about −19 mm/s of shift, and a p electron +1."]}, "run_times": {"this_property": ["r²SCAN single point with electric field gradients (11 atoms, 1,296 k-points): 23 s on 16 vCPUs (AMD EPYC).", "r²SCAN single point with electric field gradients (11 atoms, 637 k-points): 37 s on 4 vCPUs (AMD EPYC).", "r²SCAN single point (11 atoms, 637 k-points): 51 s on 4 vCPUs (AMD EPYC).", "Together these used 12 vCPU-minutes."]}}